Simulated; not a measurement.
{"formula": "RbMnBr3", "space_group": "P6_3cm", "property": "Bader charges", "method": {"name": "r²SCAN+U+rVV10 (U = 1.7 eV on Mn), with Bader's analysis of the density", "program": "our DFT code", "known_error": "In our tests on over 100 crystals, our DFT code's and VASP's mean charges of an element differed by 0.01 e in the median, and by about 0.3 e at most, in perchlorates, where our DFT code's match a calculation with all the electrons."}, "notes": ["A Bader charge is not an oxidation state: in a salt it's usually smaller, and in an alloy it also counts how the atoms share the space.", "Our own script averages the atoms' charges, and gives any maximum of the density on a bond between two like atoms of a non-metal or metalloid to those atoms.", "The remaining notes are on the crystal's structure and ground state.", "In our tests on five chlorides and bromides, the gap in r²SCAN with a U was up to 1.5 eV too narrow.", "r²SCAN+U+rVV10 can choose the wrong magnetic order, or give one to a crystal that really has none."], "values": {"mean_charges_e": {"Rb": 0.88, "Mn": 1.34, "Br": -0.74}, "mean_basin_volumes_Å3": {"Rb": 29.7, "Mn": 11.8, "Br": 37.3}}, "structure": {"cell": {"a": 12.806, "c": 6.483}, "sites": [["Rb", "6c", 0.3354, 0, 0], ["Mn", "2a", 0, 0, 0.1787], ["Mn", "4b", "1/3", "2/3", 0.2949], ["Br", "6c", 0.1668, 0, 0.4264], ["Br", "12d", 0.1673, 0.499, 0.5464]], "relaxed_in": "r²SCAN+U+rVV10 (U = 1.7 eV on Mn)", "starting_structure": "a calculated one from the Open Quantum Materials Database"}, "ground_state": {"method": "r²SCAN+U+rVV10", "program": "our DFT code", "energy_above_hull_meV_per_atom": 0, "magnetic_order": "antiferromagnetic"}, "run_times": {"this_property": ["Our DFT code, r²SCAN+U+rVV10 single point with Bader charges (30 atoms, 54 k-points, spin-polarised): 2.2 min on 16 vCPUs (AMD EPYC)."]}}